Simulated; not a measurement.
{"step": "CH3OH* → CH2OH* + H*", "covered_by": "(EtCp)*, 4 in the cell, or 2.3 a nm²", "abbreviations": {"EtCp": "ethylcyclopentadienyl, C7H9"}, "face": "Mo(110)", "about": "Part of a network of reactions for the thermal atomic layer deposition of Mo on itself. The slab was cut from the crystal at rev-vdW-DF2's lattice (a = 3.149 Å), and is 6.7 Å thick, with its lowest 50% of atoms held. In rev-vdW-DF2's tests of this slab with Cl, CO and an adatom, a finer k-mesh than the energies' moved an energy of adsorption by up to 0.03 eV (1.5%), a wider cell (where the site was the same) by 0.02 eV (0.8%), and more held layers by 0.02 eV (0.9%), where the percentages are of those energies' mean size. ", "method": "Plane-wave PAW DFT in our DFT code. rev-vdW-DF2 made the structures and vibrations, from starts that learned potentials proposed, and r²SCAN+rVV10, optB88-vdW and RPBE are single points on those structures. optB88-vdW is close kin to rev-vdW-DF2, so their agreement shows little. RPBE has no dispersion, so it binds large fragments too weakly, to the slab and to each other. A star marks what is adsorbed. Energies are electronic, with no zero-point energy unless they say so. PET-MAD ran with D3 dispersion. The slab is Mo100, with its lowest 50 atoms held, in a cell of 1.75 nm² by 25 Å, with a dipole correction. Its k-mesh is 2×2 shifted for structures and 3×3 for energies, which are extrapolated from a Gaussian smearing of 0.2 eV. Each energy had a search for lower electronic states. rev-vdW-DF2's also tested for a magnet, and the other methods have spin only where it found one. In a bond or a structure the slab's atoms are marked (s) and the layer's (l), and z is from the slab's highest atom under the layer alone. Atoms count as bonded within 1.22 times the sum of their covalent radii plus 0.1 Å, and hollows of different stacking aren't told apart. Wavenumbers are with the slab held still, so by the reduced mass the stretch of a bond to one of its atoms is too low, by up to about half where that atom is much the lighter. The layer is held still too, so the stretch of a heavy atom's bond to one of its light atoms can be several times too low. The layer's copies are spectators, and whatever the equation names is added to them. Every structure has that same count, which stay whole on the slab but are arranged anew, and its energy is taken against the layer alone, as its own search arranged it, which needn't be the lowest way. What is added can squeeze the spectators into the rest of a small cell, which can cost more than on a wide face at this coverage. Only a metal atom that is added, bare or in a complex, may bond to spectators, and not if one of its ligands is their like. Any other bond to one counts as another species, and so as another step. Whether such a layer would form, or last at a process's temperature, isn't tested here. Each reactant and product is at its lowest found, in a cell of its own with the whole layer.", "the_layer_alone_in_rev-vdW-DF2": {"copies_by_their_bonds": {"C to 1 Mo; C to 2 Mo (×4)": 3, "C to 1 Mo (×2); C to 2 Mo; C to 3 Mo (×2)": 1}}, "search": "The learned potential PET-MAD began 18 scans and 40 guesses with the bonds half made, tried tops in 112 further arrangements of the spectators, and refined the lowest. DFT tried 3 of its lowest paths, and a lower one may exist. Moves between sites, of the spectators too, are taken to be faster than the step.", "known_errors": ["Against 15 barriers of small molecules on Ru, Rh, Ir and NiAl, derived from measurements (three are those of functionals that match molecular beams, one of them RPBE), the mean absolute error was 0.41 eV (46% of the mean size) in rev-vdW-DF2, 0.50 (55%) in r²SCAN+rVV10, 0.35 (39%) in optB88-vdW and 0.16 (18%) in RPBE. On average rev-vdW-DF2 put the 7 from the gas 0.56 eV (77%) too low, the 5 splittings on the surface 0.29 eV (31%) too low and the 3 recombinations 0.28 eV (22%) too high. In rev-vdW-DF2, 29 differences between them of over 0.2 eV (0.87 on average) were 58% off, and 86% had the right sign. So rev-vdW-DF2 missed our pass mark (0.2 eV and 25%, with differences under 50% off and 85% right in sign). RPBE met it. Trends between faces are barely tested. No measured case had a halogen, a precursor or a large ligand, or was on Mo or a silicide.", "That check is of clean faces. Among spectators only two values were checked, water's binding among O on Ru and CO's barrier to burning among O on Rh (with 0.44 of a layer, against the measured 0.5), and the mean absolute error was 0.18 eV (20% of the mean size) in rev-vdW-DF2, 0.33 (37%) in r²SCAN+rVV10, 0.18 (21%) in optB88-vdW and 0.27 (30%) in RPBE. These are too few for a pass.", "A lower arrangement may exist. A fragment that is no step's reactant has seldom had such a start.", "Of 161 random states and tops on covered faces, a search twice as long from another seed found one lower by over 0.1 eV for 29 (18%), by 1.12 eV at most, and only a higher one for 25. It found one for 1 of the 2 that had none.", "In 14 random cases with no spin in the narrower cells, VASP's r²SCAN+rVV10 gave the saddles' heights over their two ends within 0.008 eV of this program's on average (1.0% of their mean size), and 0.04 eV at worst."], "outcome": "The top is a saddle that was converged on DFT's forces, with a negative curvature along its mode. DFT relaxations from its two sides gave the structures before and after it. Those could stop at 0.05 eV/Å, so either may be a shelf and no true minimum.", "top_above_the_reactants_eV": {"covered": {"rev-vdW-DF2": 0.75, "r²SCAN+rVV10": 0.78, "optB88-vdW": 0.81, "RPBE": 1.13, "range": "0.38 eV, 44% of their mean size (0.06 eV without RPBE)"}, "clean": {"rev-vdW-DF2": 0.69, "r²SCAN+rVV10": 0.72, "optB88-vdW": 0.78, "RPBE": 0.91}}, "top_above_the_free_molecule_eV": {"covered": {"rev-vdW-DF2": 0.27, "r²SCAN+rVV10": 0.24, "optB88-vdW": 0.26, "RPBE": 1.26, "range": "1.02 eV, 201% of their mean size (0.03 eV without RPBE)", "signs": "agree"}, "clean": {"rev-vdW-DF2": -0.15, "r²SCAN+rVV10": -0.25, "optB88-vdW": -0.09, "RPBE": 0.63}}, "top_above_the_products_eV": {"covered": {"rev-vdW-DF2": 1.35, "r²SCAN+rVV10": 1.63, "optB88-vdW": 1.27, "RPBE": 0.85, "range": "0.78 eV, 61% of their mean size (0.36 eV without RPBE)"}, "clean": {"rev-vdW-DF2": 1.25, "r²SCAN+rVV10": 1.38, "optB88-vdW": 1.25, "RPBE": 1.17}}, "reaction_energy_eV": {"covered": {"rev-vdW-DF2": -0.59, "r²SCAN+rVV10": -0.86, "optB88-vdW": -0.46, "RPBE": 0.28, "range": "1.14 eV, 208% of their mean size (0.40 eV without RPBE)", "signs": "differ, but only by RPBE's"}, "clean": {"rev-vdW-DF2": -0.56, "r²SCAN+rVV10": -0.66, "optB88-vdW": -0.47, "RPBE": -0.26}}, "rise_of_the_top_from_the_clean_face_eV": {"rev-vdW-DF2": 0.42, "r²SCAN+rVV10": 0.49, "optB88-vdW": 0.35, "RPBE": 0.63, "range": "0.28 eV, 59% of their mean size (0.14 eV without RPBE)", "signs": "agree"}, "rates": {"about": "By transition-state theory, at kT/h over the highest in free energy of the top and the two sides, with no tunnelling, diffusion or count of equivalent paths. Where two fragments meet, a constant is per site, and is to be multiplied by both coverages. The adsorbate's atoms vibrate harmonically on a rigid slab, with imaginary modes and those under 50 cm⁻¹ raised to that, which understates the entropy of what is loosely bound. They leave out the layer's own vibrations and the entropy of its arrangements.", "°C": [200, 300, 400], "forward": {"rev-vdW-DF2_zero_point_change_to_the_top_eV": -0.18, "rev-vdW-DF2_prefactor_over_the_top_at_300_°C_per_s": "2.3e+11", "log10_rate_constant_per_s": {"rev-vdW-DF2": [5.2, 6.3, 7.1], "r²SCAN+rVV10": [5.0, 6.1, 6.9], "optB88-vdW": [4.6, 5.8, 6.6], "RPBE": [1.2, 3.0, 4.2], "range": [4.0, 3.3, 2.9], "range_without_RPBE": [0.6, 0.5, 0.5]}}, "backward": {"rev-vdW-DF2_zero_point_change_to_the_top_eV": -0.01, "rev-vdW-DF2_prefactor_over_the_top_at_300_°C_per_s": "1.3e+13", "log10_rate_constant_per_s": {"rev-vdW-DF2": [-1.2, 1.3, 3.1], "r²SCAN+rVV10": [-4.3, -1.2, 0.9], "optB88-vdW": [-0.4, 2.0, 3.7], "RPBE": [4.0, 5.7, 6.8], "range": [8.3, 6.9, 5.9], "range_without_RPBE": [3.9, 3.2, 2.8]}}, "from_the_gas": {"about": "Of an ideal gas that is trapped at every collision, and then either leaves or takes this step, on 15 sites a nm². It assumes a free way to where the path begins, which may be a ready hole in the layer, so the real chance may be orders of magnitude lower.", "collisions_per_site_and_s_at_10_Pa": [14000.0, 13000.0, 12000.0], "log10_chance_per_collision_if_the_way_in_is_free": {"rev-vdW-DF2": [-6.0, -5.6, -5.3], "r²SCAN+rVV10": [-5.6, -5.3, -5.0], "optB88-vdW": [-5.8, -5.5, -5.2], "RPBE": [-16.5, -14.3, -12.7], "range": [10.9, 9.0, 7.7], "range_without_RPBE": [0.4, 0.3, 0.3]}}}, "in_rev-vdW-DF2": {"apart": {"CH3OH*": "it lies clear of the slab", "CH2OH*": "C to 2 Mo; H to 1 Mo; O to 1 Mo", "H*": "H to 3 Mo"}, "along_the_path": {"before": {"eV_against_the_top_on_the_structures_mesh": -0.68, "parting_C1–H3_Å": 1.1, "bonded": "O to 1 Mo"}, "top": {"eV_against_the_top_on_the_structures_mesh": 0.0, "parting_C1–H3_Å": 1.45, "bonded": "C to 1 Mo; H to 1 Mo; O to 1 Mo"}, "after": {"eV_against_the_top_on_the_structures_mesh": -1.27, "parting_C1–H3_Å": 2.78, "bonded": "C to 2 Mo; H to 1 Mo; H to 3 Mo; O to 1 Mo"}}, "at_the_top": {"bonds_to_the_slab_Å": {"C1–Mo(s)": [2.42], "H3–Mo(s)": [1.86], "O5–Mo(s)": [2.35]}, "own_bonds_Å": {"C1–H2": 1.1, "C1–H4": 1.1, "C1–O5": 1.45, "O5–H6": 1.0}, "bader_charge_e": -0.45, "bader_charges_e": {"C1": 0.21, "H2": 0.03, "H3": -0.13, "H4": 0.01, "O5": -1.08, "H6": 0.51}, "work_function_eV": {"the_layer_alone": 3.34, "with_it": 3.34}, "wavenumbers_cm-1": "1080i 146 157 204 255 344 428 644 782 910 1027 1136 1264 1368 1595 2906 2970 3184", "to_the_nearest_spectators_Å": ["H6–H(l) 1.99", "H2–H(l) 2.14", "H4–H(l) 2.32"], "structure_Å": "C1 0.00 0.00 2.21; H2 0.95 0.55 2.28; H3 -1.14 0.05 1.31; H4 -0.61 0.21 3.10; O5 0.36 -1.40 2.17; H6 -0.47 -1.92 2.01; Mo(s) -0.13 0.72 -0.10; Mo(s) 0.85 -1.85 -0.08; H(l) -0.39 -3.75 2.80; H(l) 1.06 2.64 2.71; H(l) -2.28 1.72 2.52"}}, "notes": ["CH3OH* is bound differently on the clean face (O to 1 Mo), so the two faces' values are of unlike states.", "Some of the clean face's values are from a cell of another width.", "In RPBE the reactant lies above the free molecule at this structure, so barriers and rates from that state mean little there."], "doubts": ["The barrier to getting through the layer from the gas has no estimate here, and may be what limits this step."], "run_times": ["a search for a fragment's layers with the learned potential PET-MAD (244 atoms): 8,285 s on 16 vCPUs (AMD EPYC).", "anneals by molecular dynamics, and relaxations with a learned potential, and not DFT (164 atoms): 132 s on one shared H100.", "relaxations with a learned potential, and not DFT (164 atoms): 2 s on one shared H100.", "rev-vdW-DF2 relaxation of a slab in our DFT code, 4 runs (164 atoms): 325 to 925 s each on 16 vCPUs (AMD EPYC).", "a run of our DFT code that needed more memory, 2 runs (164 to 170 atoms): 347 to 407 s each on 16 vCPUs (AMD EPYC, Intel Xeon).", "rev-vdW-DF2 single point on a slab in our DFT code, with a search for lower electronic states, 2 runs (164 to 170 atoms): 299 to 383 s each on 32 vCPUs (AMD EPYC, Intel Xeon).", "a search for a fragment's poses with the learned potential PET-MAD (106 atoms): 229 s on 16 vCPUs (AMD EPYC).", "a search for a step's saddles with the learned potential PET-MAD, 2 runs (106 to 170 atoms): 1,383 to 4,148 s each on 16 vCPUs (Intel Xeon).", "a search for a fragment's poses among spectators with the learned potential PET-MAD (170 atoms): 1,326 s on 16 vCPUs (Intel Xeon).", "rev-vdW-DF2 search for a saddle and its ends in our DFT code, with the learned potential PET-MAD choosing the steps (170 atoms): 2,991 s on 16 vCPUs (Intel Xeon).", "rev-vdW-DF2 single point on a slab in our DFT code, with a search for lower electronic states, 2 runs (164 atoms): 218 to 1,869 s each on 16 vCPUs (Intel Xeon).", "r²SCAN+rVV10 single point on a slab in our DFT code, with a search for lower electronic states, 2 runs (164 to 170 atoms): 511 to 633 s each on 16 vCPUs (Intel Xeon).", "optB88-vdW single point on a slab in our DFT code, with a search for lower electronic states, 2 runs (164 to 170 atoms): 138 to 230 s each on 16 vCPUs (AMD EPYC, Intel Xeon).", "RPBE single point on a slab in our DFT code, with a search for lower electronic states, 2 runs (164 to 170 atoms): 84 to 348 s each on 16 vCPUs (AMD EPYC, Intel Xeon).", "rev-vdW-DF2 force constants of an adsorbate by finite differences in our DFT code (170 atoms): 1,739 s on 16 vCPUs (AMD EPYC)."]}